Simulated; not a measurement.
{"formula": "C4H6NO5Rh", "space_group": "P2_1/c", "property": "Bader charges", "method": {"name": "r²SCAN+rVV10, with Bader's analysis of the density", "program": "our DFT code", "known_error": "In our tests on over 100 crystals, our DFT code's and VASP's mean charges of an element differed by 0.01 e in the median, and by about 0.3 e at most, in perchlorates, where our DFT code's match a calculation with all the electrons."}, "notes": ["Sites are numbered by element in the order of the structure's list, and are given only where an element's atoms differ by 0.05 e or more.", "A Bader charge is not an oxidation state: in a salt it's usually smaller, and in an alloy it also counts how the atoms share the space.", "Our own script averages the atoms' charges, and gives any maximum of the density on a bond between two like atoms of a non-metal or metalloid to those atoms."], "caution": "The crystal's structure or ground state is in some doubt; see the notes after the results.", "values": {"mean_charges_e": {"N": 0.27, "H": 0.08, "Rh": 1.16, "C": 0.8, "O": -1.02}, "charges_of_unlike_sites_e": {"C1": -0.03, "C2": -0.04, "C3": 1.64, "C4": 1.64, "O1": -1.17, "O2": -1.17, "O3": -0.43, "O4": -1.16, "O5": -1.16}, "mean_basin_volumes_Å3": {"N": 13.5, "H": 6.2, "Rh": 12.8, "C": 7.7, "O": 15.2}}, "structure": {"cell": {"a": 8.019, "b": 11.106, "c": 9.055, "beta": 122.05}, "sites": [["N", "4e", 0.227, 0.0833, 0.1082], ["H", "4e", -0.0082, 0.1761, 0.5191], ["H", "4e", 0.0681, 0.0605, 0.6793], ["H", "4e", 0.1039, 0.661, 0.2887], ["H", "4e", 0.1944, 0.1982, 0.7378], ["H", "4e", 0.2356, 0.6403, 0.52], ["H", "4e", 0.347, 0.6008, 0.4031], ["Rh", "4e", 0.3803, 0.0275, 0.3441], ["C", "4e", 0.1177, 0.1338, 0.6315], ["C", "4e", 0.2471, 0.6647, 0.4092], ["C", "4e", 0.2568, 0.0857, 0.5835], ["C", "4e", 0.3344, 0.7124, 0.9381], ["O", "4e", 0.2032, 0.0923, 0.424], ["O", "4e", 0.2614, 0.6406, 0.8092], ["O", "4e", 0.2999, 0.134, 0.0443], ["O", "4e", 0.4169, 0.0406, 0.7045], ["O", "4e", 0.4766, 0.6886, 0.0913]], "relaxed_in": "r²SCAN+rVV10", "starting_structure": "a measured one from the Crystallography Open Database"}, "ground_state": {"method": "r²SCAN+rVV10", "program": "our DFT code", "energy_above_hull_meV_per_atom": 272, "magnetic_order": "none"}, "notes_on_the_results": {"notes": ["The remaining notes are on the crystal's structure and ground state.", "Its volume ends 6% smaller than in the measured structure from which it began. The calculation leaves out thermal and zero-point expansion.", "In our tests on crystals of molecules, so narrow a gap in r²SCAN+rVV10 was typically 25 to 40% narrower than HSE06's."]}, "run_times": {"this_property": ["Our DFT code, r²SCAN+rVV10 single point with Bader charges (68 atoms, 60 k-points): 59 s on 16 vCPUs (Intel Xeon)."]}}